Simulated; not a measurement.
{"formula": "Fe2IrPt8", "space_group": "C2/m", "property": "Bader charges", "method": {"name": "r²SCAN, with Bader's analysis of the density", "program": "our DFT code", "known_error": "In our tests on over 100 crystals, our DFT code's and VASP's mean charges of an element differed by 0.01 e in the median, and by about 0.3 e at most, in perchlorates, where our DFT code's match a calculation with all the electrons."}, "notes": ["Sites are numbered by element in the order of the structure's list, and are given only where an element's atoms differ by 0.05 e or more.", "A Bader charge is not an oxidation state: in a salt it's usually smaller, and in an alloy it also counts how the atoms share the space.", "Our own script averages the atoms' charges, and gives any maximum of the density on a bond between two like atoms of a non-metal or metalloid to those atoms.", "Electrons between the atoms, as in an electride, count as an atom's unless the density has a maximum there.", "The values leave out spin–orbit coupling.", "The remaining notes are on the crystal's structure and ground state.", "r²SCAN puts the magnetic metals Cr, Fe and Co too low in energy beside many of their compounds, so one that has been made can seem unstable, most of all where that element is among its competing phases.", "r²SCAN can give a metal moments that are too large, or that the real one lacks, and can choose the wrong order."], "values": {"mean_charges_e": {"Fe": 0.98, "Ir": 0.12, "Pt": -0.26}, "charges_of_unlike_sites_e": {"Pt1": -0.3, "Pt2": -0.26, "Pt3": -0.32, "Pt4": -0.15}, "mean_basin_volumes_Å3": {"Fe": 9.5, "Ir": 15.2, "Pt": 16.0}}, "structure": {"cell": {"a": 14.014, "b": 3.903, "c": 6.189, "beta": 106.46}, "sites": [["Fe", "4i", 0.2759, 0, 0.3544], ["Ir", "2a", 0, 0, 0], ["Pt", "4i", 0.0977, 0, 0.4548], ["Pt", "4i", 0.1812, 0, 0.9142], ["Pt", "4i", 0.3559, 0, 0.7974], ["Pt", "4i", 0.4529, 0, 0.2693]], "relaxed_in": "r²SCAN", "starting_structure": "a calculated one from the Alexandria database"}, "ground_state": {"method": "r²SCAN", "program": "our DFT code", "energy_above_hull_meV_per_atom": 78, "magnetic_order": "ferromagnetic"}, "run_times": {"this_property": ["Our DFT code, r²SCAN single point with Bader charges (11 atoms, 588 k-points, spin-polarised): 1.8 min on 16 vCPUs (Intel Xeon)."]}}